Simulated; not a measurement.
{"formula": "Ca2Cu4GeSi", "space_group": "P-3m1", "property": "band gap", "method": {"name": "HSE06, without phonons or spin–orbit coupling", "program": "dft", "known_error": "In our tests HSE06 closed several narrow gaps, of up to 0.3 eV, and an optical one of 0.75 eV. A zero can also be false where the real crystal has a lower symmetry."}, "values": {"band_gap_eV": 0.0}, "structure": {"cell": {"a": 4.11, "c": 9.887}, "sites": [["Ca", "2d", "1/3", "2/3", 0.2507], ["Cu", "2d", "1/3", "2/3", 0.5435], ["Cu", "2d", "1/3", "2/3", 0.9521], ["Ge", "1a", 0, 0, 0], ["Si", "1b", 0, 0, 0.5]], "relaxed_in": "r²SCAN", "starting_structure": "a calculated one from the Open Quantum Materials Database"}, "ground_state": {"method": "r²SCAN", "program": "dft", "energy_above_hull_meV_per_atom": 54, "band_gap_eV": 0.0, "magnetic_order": "none"}, "run_times": {"this_property": ["HSE06 single point with band energies (8 atoms, 144 k-points, bands at 5 k-points): 34 s on 16 vCPUs (AMD EPYC)."]}}